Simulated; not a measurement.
{"formula": "Pb2Cu(BO3)2", "space_group": "P2_1/c", "property": "infrared spectrum", "method": {"name": "r²SCAN, from the harmonic vibrations at Γ and the Born charges, with those charges from Berry phases, and with the electronic permittivity in HSE06", "program": "dft", "known_error": "In our tests of r²SCAN on 200 measured infrared and Raman lines of 41 crystals, half of the frequencies were within 1.6% and nine in ten within 7%, soft ones worst, but no intensity was compared with a measurement; none of those tests was on a magnet."}, "notes": ["In our tests HSE06's electronic permittivity was 5% below the measured one in MnO, and 7 to 25% below PBEsol+U's in four oxides.", "By symmetry, the optical modes are 15Ag + 15Bg, seen in Raman spectra alone; and 17Au + 16Bu, seen in infrared spectra alone.", "Only a few kinds of bond are examined in naming a mode's motion, so it may also stretch others.", "The lines are at their harmonic, transverse frequencies. Stability away from Γ wasn't calculated. Intensities are areas, averaged over directions and for a mole of the formula as it's written. A relative one has the largest as 100, and is null where symmetry forbids the line. Brackets give the direction of the field that is absorbed. Only the main shares of the kinetic energy are given.", "The values leave out spin–orbit coupling.", "The remaining notes are on the crystal's structure and ground state.", "r²SCAN binds monovalent Cu in oxides too weakly against divalent Cu and the metal, by about 0.1 eV for each Cu atom in our test against measurement. So it makes Cu₂O unstable against CuO and Cu, though the real one is stable.", "r²SCAN can choose the wrong magnetic order, or give one to a crystal that really has none."], "caution": "The crystal's structure or ground state is in some doubt; see the notes after the results.", "structure": {"cell": {"a": 5.661, "b": 8.793, "c": 6.187, "beta": 115.07}, "sites": [["Pb", "4e", 0.3077, 0.1081, 0.6636], ["Cu", "2a", 0, 0, 0], ["B", "4e", 0.2343, 0.7485, 0.8426], ["O", "4e", 0.0089, 0.6814, 0.3207], ["O", "4e", 0.2359, 0.5944, 0.7919], ["O", "4e", 0.4703, 0.6777, 0.4139]], "relaxed_in": "r²SCAN", "starting_structure": "a calculated one from the Materials Project"}, "values": {"infrared_active_lines": 33, "strongest_line_cm-1": 1257, "its_intensity_km_per_mol": 2891, "total_intensity_km_per_mol": 9042, "highest_polar_longitudinal_frequency_cm-1": 1354, "lines": [{"frequency_cm-1": 54, "symmetry": "Ag", "relative_intensity": null, "raman_active": true, "kinetic_energy": "Pb 96%"}, {"frequency_cm-1": 61, "symmetry": "Au (∥ b)", "relative_intensity": 1, "raman_active": false, "kinetic_energy": "Pb 93%"}, {"frequency_cm-1": 65, "symmetry": "Ag", "relative_intensity": null, "raman_active": true, "kinetic_energy": "Pb 86%"}, {"frequency_cm-1": 67, "symmetry": "Bg", "relative_intensity": null, "raman_active": true, "kinetic_energy": "Pb 97%"}, {"frequency_cm-1": 71, "symmetry": "Au (∥ b)", "relative_intensity": 0, "raman_active": false, "kinetic_energy": "Pb 95%"}, {"frequency_cm-1": 79, "symmetry": "Bg", "relative_intensity": null, "raman_active": true, "kinetic_energy": "Pb 89%"}, {"frequency_cm-1": 80, "symmetry": "Ag", "relative_intensity": null, "raman_active": true, "kinetic_energy": "Pb 95%"}, {"frequency_cm-1": 84, "symmetry": "Bu (⊥ b)", "relative_intensity": 6, "raman_active": false, "kinetic_energy": "Pb 61%, O 22%"}, {"frequency_cm-1": 87, "symmetry": "Bg", "relative_intensity": null, "raman_active": true, "kinetic_energy": "Pb 97%"}, {"frequency_cm-1": 92, "symmetry": "Bu (⊥ b)", "relative_intensity": 4, "raman_active": false, "kinetic_energy": "Pb 59%, Cu 19%, O 18%"}, {"frequency_cm-1": 97, "symmetry": "Au (∥ b)", "relative_intensity": 0, "raman_active": false, "kinetic_energy": "O 57%, Cu 40%"}, {"frequency_cm-1": 109, "symmetry": "Au (∥ b)", "relative_intensity": 8, "raman_active": false, "kinetic_energy": "O 37%, Pb 32%, Cu 24%"}, {"frequency_cm-1": 125, "symmetry": "Ag", "relative_intensity": null, "raman_active": true, "kinetic_energy": "O 79%, B 17%", "motion": "shifts BO₃ groups"}, {"frequency_cm-1": 136, "symmetry": "Bu (⊥ b)", "relative_intensity": 6, "raman_active": false, "kinetic_energy": "Cu 55%, Pb 26%, O 16%"}, {"frequency_cm-1": 145, "symmetry": "Au (∥ b)", "relative_intensity": 1, "raman_active": false, "kinetic_energy": "Cu 84%"}, {"frequency_cm-1": 172, "symmetry": "Bg", "relative_intensity": null, "raman_active": true, "kinetic_energy": "O 76%", "motion": "shifts BO₃ groups"}, {"frequency_cm-1": 176, "symmetry": "Bu (⊥ b)", "relative_intensity": 6, "raman_active": false, "kinetic_energy": "O 56%, Cu 36%"}, {"frequency_cm-1": 183, "symmetry": "Au (∥ b)", "relative_intensity": 0, "raman_active": false, "kinetic_energy": "O 73%", "motion": "shifts BO₃ groups"}, {"frequency_cm-1": 189, "symmetry": "Ag", "relative_intensity": null, "raman_active": true, "kinetic_energy": "O 83%"}, {"frequency_cm-1": 191, "symmetry": "Bg", "relative_intensity": null, "raman_active": true, "kinetic_energy": "O 96%", "motion": "turns BO₃ groups"}, {"frequency_cm-1": 202, "symmetry": "Bu (⊥ b)", "relative_intensity": 5, "raman_active": false, "kinetic_energy": "O 50%, Cu 40%"}, {"frequency_cm-1": 206, "symmetry": "Ag", "relative_intensity": null, "raman_active": true, "kinetic_energy": "O 88%", "motion": "turns BO₃ groups"}, {"frequency_cm-1": 217, "symmetry": "Bg", "relative_intensity": null, "raman_active": true, "kinetic_energy": "O 87%"}, {"frequency_cm-1": 224, "symmetry": "Bu (⊥ b)", "relative_intensity": 13, "raman_active": false, "kinetic_energy": "O 80%"}, {"frequency_cm-1": 229, "symmetry": "Au (∥ b)", "relative_intensity": 3, "raman_active": false, "kinetic_energy": "O 56%, Cu 31%", "motion": "shifts BO₃ groups"}, {"frequency_cm-1": 241, "symmetry": "Ag", "relative_intensity": null, "raman_active": true, "kinetic_energy": "O 83%, B 17%", "motion": "shifts BO₃ groups"}, {"frequency_cm-1": 249, "symmetry": "Au (∥ b)", "relative_intensity": 6, "raman_active": false, "kinetic_energy": "O 78%, Cu 21%", "motion": "turns BO₃ groups"}, {"frequency_cm-1": 251, "symmetry": "Ag", "relative_intensity": null, "raman_active": true, "kinetic_energy": "O 98%", "motion": "turns BO₃ groups"}, {"frequency_cm-1": 258, "symmetry": "Bu (⊥ b)", "relative_intensity": 2, "raman_active": false, "kinetic_energy": "O 80%", "motion": "shifts BO₃ groups"}, {"frequency_cm-1": 284, "symmetry": "Bu (⊥ b)", "relative_intensity": 5, "raman_active": false, "kinetic_energy": "O 63%, Cu 36%"}, {"frequency_cm-1": 289, "symmetry": "Bg", "relative_intensity": null, "raman_active": true, "kinetic_energy": "O 97%", "motion": "turns BO₃ groups"}, {"frequency_cm-1": 289, "symmetry": "Au (∥ b)", "relative_intensity": 0, "raman_active": false, "kinetic_energy": "O 95%", "motion": "turns BO₃ groups"}, {"frequency_cm-1": 321, "symmetry": "Bg", "relative_intensity": null, "raman_active": true, "kinetic_energy": "O 88%"}, {"frequency_cm-1": 348, "symmetry": "Bu (⊥ b)", "relative_intensity": 7, "raman_active": false, "kinetic_energy": "O 63%, Cu 29%"}, {"frequency_cm-1": 354, "symmetry": "Bg", "relative_intensity": null, "raman_active": true, "kinetic_energy": "O 80%, B 19%", "motion": "shifts BO₃ groups"}, {"frequency_cm-1": 356, "symmetry": "Au (∥ b)", "relative_intensity": 9, "raman_active": false, "kinetic_energy": "O 57%, Cu 36%", "motion": "stretches Cu–O"}, {"frequency_cm-1": 386, "symmetry": "Ag", "relative_intensity": null, "raman_active": true, "kinetic_energy": "O 96%", "motion": "turns BO₃ groups"}, {"frequency_cm-1": 398, "symmetry": "Bu (⊥ b)", "relative_intensity": 5, "raman_active": false, "kinetic_energy": "O 70%, Cu 26%", "motion": "turns BO₃ groups"}, {"frequency_cm-1": 400, "symmetry": "Au (∥ b)", "relative_intensity": 3, "raman_active": false, "kinetic_energy": "O 61%, Cu 32%", "motion": "stretches Cu–O"}, {"frequency_cm-1": 577, "symmetry": "Ag", "relative_intensity": null, "raman_active": true, "kinetic_energy": "O 92%", "motion": "bends BO₃ groups"}, {"frequency_cm-1": 578, "symmetry": "Bg", "relative_intensity": null, "raman_active": true, "kinetic_energy": "O 95%", "motion": "bends BO₃ groups"}, {"frequency_cm-1": 588, "symmetry": "Au (∥ b)", "relative_intensity": 4, "raman_active": false, "kinetic_energy": "O 91%", "motion": "bends BO₃ groups"}, {"frequency_cm-1": 589, "symmetry": "Ag", "relative_intensity": null, "raman_active": true, "kinetic_energy": "O 90%", "motion": "bends BO₃ groups"}, {"frequency_cm-1": 594, "symmetry": "Bu (⊥ b)", "relative_intensity": 0, "raman_active": false, "kinetic_energy": "O 90%", "motion": "bends BO₃ groups"}, {"frequency_cm-1": 613, "symmetry": "Au (∥ b)", "relative_intensity": 0, "raman_active": false, "kinetic_energy": "O 86%", "motion": "bends BO₃ groups"}, {"frequency_cm-1": 618, "symmetry": "Bu (⊥ b)", "relative_intensity": 7, "raman_active": false, "kinetic_energy": "O 81%, B 16%", "motion": "bends BO₃ groups"}, {"frequency_cm-1": 620, "symmetry": "Bg", "relative_intensity": null, "raman_active": true, "kinetic_energy": "O 89%", "motion": "bends BO₃ groups"}, {"frequency_cm-1": 696, "symmetry": "Ag", "relative_intensity": null, "raman_active": true, "kinetic_energy": "B 77%, O 23%", "motion": "bends BO₃ groups"}, {"frequency_cm-1": 701, "symmetry": "Bu (⊥ b)", "relative_intensity": 10, "raman_active": false, "kinetic_energy": "B 72%, O 27%", "motion": "bends BO₃ groups"}, {"frequency_cm-1": 747, "symmetry": "Bg", "relative_intensity": null, "raman_active": true, "kinetic_energy": "B 77%, O 23%", "motion": "bends BO₃ groups"}, {"frequency_cm-1": 747, "symmetry": "Au (∥ b)", "relative_intensity": 1, "raman_active": false, "kinetic_energy": "B 76%, O 24%", "motion": "bends BO₃ groups"}, {"frequency_cm-1": 905, "symmetry": "Bg", "relative_intensity": null, "raman_active": true, "kinetic_energy": "O 100%", "motion": "stretches B–O symmetrically"}, {"frequency_cm-1": 918, "symmetry": "Bu (⊥ b)", "relative_intensity": 0, "raman_active": false, "kinetic_energy": "O 99%", "motion": "stretches B–O symmetrically"}, {"frequency_cm-1": 926, "symmetry": "Au (∥ b)", "relative_intensity": 0, "raman_active": false, "kinetic_energy": "O 99%", "motion": "stretches B–O symmetrically"}, {"frequency_cm-1": 927, "symmetry": "Ag", "relative_intensity": null, "raman_active": true, "kinetic_energy": "O 100%", "motion": "stretches B–O symmetrically"}, {"frequency_cm-1": 1183, "symmetry": "Ag", "relative_intensity": null, "raman_active": true, "kinetic_energy": "B 74%, O 26%", "motion": "stretches B–O antisymmetrically"}, {"frequency_cm-1": 1184, "symmetry": "Au (∥ b)", "relative_intensity": 69, "raman_active": false, "kinetic_energy": "B 75%, O 25%", "motion": "stretches B–O antisymmetrically"}, {"frequency_cm-1": 1190, "symmetry": "Bu (⊥ b)", "relative_intensity": 15, "raman_active": false, "kinetic_energy": "B 72%, O 28%", "motion": "stretches B–O antisymmetrically"}, {"frequency_cm-1": 1227, "symmetry": "Bg", "relative_intensity": null, "raman_active": true, "kinetic_energy": "B 73%, O 27%", "motion": "stretches B–O antisymmetrically"}, {"frequency_cm-1": 1250, "symmetry": "Au (∥ b)", "relative_intensity": 14, "raman_active": false, "kinetic_energy": "B 75%, O 25%", "motion": "stretches B–O antisymmetrically"}, {"frequency_cm-1": 1257, "symmetry": "Bu (⊥ b)", "relative_intensity": 100, "raman_active": false, "kinetic_energy": "B 76%, O 24%", "motion": "stretches B–O antisymmetrically"}, {"frequency_cm-1": 1266, "symmetry": "Ag", "relative_intensity": null, "raman_active": true, "kinetic_energy": "B 76%, O 24%", "motion": "stretches B–O antisymmetrically"}, {"frequency_cm-1": 1299, "symmetry": "Bg", "relative_intensity": null, "raman_active": true, "kinetic_energy": "B 73%, O 27%", "motion": "stretches B–O antisymmetrically"}]}, "ground_state": {"method": "r²SCAN", "program": "dft", "energy_above_hull_meV_per_atom": 5, "magnetic_order": "ferromagnetic", "kind_of_order_is_decided_in_this_method": false}, "notes_on_the_results": {"notes": ["The Born charges, as means over directions and each element's atoms, are 3.37 for Pb, 1.87 for Cu, 2.09 for B and −2.13 for O. A line's dipole needn't follow from the mean Born charges, since their principal values run from 0.80 to 2.62 for Cu, from 0.40 to 3.33 for B and from −2.89 to −1.41 for O.", "The remaining notes are on the crystal's structure and ground state.", "The magnetic order is undecided, since the lowest states are too close to rank with confidence.", "The gap depends on the order: in r²SCAN and on the same k-points, another state, with opposed spins and no net moment, has a gap that is 0.26 eV wider.", "Without a U, the gap in r²SCAN of a compound with moments on an open d shell can be several times too narrow."]}, "run_times": {"this_property": ["r²SCAN finite-difference Γ-point phonons with their ground state (22 atoms, 60 k-points, spin-polarised): 6.3 min on 16 vCPUs (AMD EPYC).", "r²SCAN single point with Berry-phase polarisation, 34 runs (22 atoms, 100 k-points, spin-polarised): 15 to 32 s each on 16 vCPUs, summing to 14 min.", "HSE06 single point (22 atoms, 20 k-points, spin-polarised): 31 s on 16 vCPUs (Intel Xeon).", "HSE06 DFPT permittivity and Born charges with their ground state (22 atoms, 20 k-points, further k-points of its own for the field's response, spin-polarised): 6.1 min on 32 vCPUs (AMD EPYC).", "Together these used 8.9 vCPU-hours."]}}